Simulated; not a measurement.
{"property": "capture of carriers at a defect's level", "host": "α-quartz SiO₂", "formula": "SiO2", "space_group": "P3_221", "defect": "Al on a site of Si next to an interstitial F", "symbol": "Al_Si–F_i", "level": "(+1/0)", "series": ["Capture at the levels of Al_Si–F_i in α-quartz SiO₂", "Capture at the (+1/0) level of Al_Si in α-quartz SiO₂, alone and with a neighbouring defect", "Capture at the (+1/0) level of F_i in α-quartz SiO₂, alone and with a neighbouring defect"], "method": "Every value is calculated by DFT, and not measured, in our plane-wave PAW DFT code. Each is under its method's name: the screened hybrid HSE06; DD-r²SCAN, which is r²SCAN with a share of 1/ε∞ = 0.417 of unscreened exact exchange; the middle-range hybrid HISS; or plain r²SCAN, whose gap is too narrow. The cell has 144 sites, on r²SCAN's lattice, with one mean-value k-point and smooth cutoffs centred on 510 eV (HSE06 and HISS) and 570 eV (DD-r²SCAN and r²SCAN). Each charge's start came from a search of many sites, shapes and spins in r²SCAN and HSE06, on an earlier build. HSE06 relaxed those starts. To find two states that a downhill path joins, one charge's structure is then given the other charge and relaxed. Each method relaxed both states at those spins, and followed each along the line through the minima, with closed shells kept unpolarised. Lower electronic states were searched for at both minima's structures, and not at the other points. The points take a looser SCF tolerance than the default, which moved a test's energy by under 0.2 meV. Where the carrier leaves its orbital on the defect, the difference of the two curves is extended as a straight line. Levels have Kumagai and Oba's correction (Phys. Rev. B 89, 195205), and count from that method's own band edges. The ions beyond the cell are added, as a second vibration that a point charge displaces, to the relaxation energies, Huang–Rhys factors, light, barriers and cross-sections. Cross-sections follow Alkauskas, Yan and Van de Walle (Phys. Rev. B 90, 075202), on each method's anharmonic curves. All take HSE06's electron–phonon coupling with the bands within 26 meV of the edge, uncorrected for the cell's charge, and a point charge's Sommerfeld factor at HSE06's harmonic mean mass. That analysis is by our own code. There is no spin–orbit coupling, dispersion term, vibrational entropy or narrowing of the gap by vibrations.", "lab_check": {"result": "This kind missed most of the marks that were set before it was compared with measurements. Only its levels passed. The figures are HSE06's, mostly for Si, Ge and GaN, and no gate oxide or silicon nitride was checked.", "levels": "Passed in HSE06 and DD-r²SCAN, and missed in the other two. 55 of 57 were found, and missed by 0.13 eV on average (10% of the gap), and by up to 0.67. DD-r²SCAN's missed by 0.13, HISS's by 0.18 and r²SCAN's by 0.28. Differences within a host missed by 0.14 eV, which is 90% of their mean size, though those over 0.2 eV had the right sign in 93% of pairs. The only three in oxides (Ga₂O₃ and ZnO) were all about 0.4 eV too shallow (34 to 71% of their depth). HSE06's gaps of GaN and AlN are 8% too narrow, and the other hybrids' 5 to 16% too wide. Oxides' gaps may be further off.", "relaxation_energies": "Missed. 20 were too large by 0.17 eV on average (53% of the measured mean), as an offset and not a factor, and the other hybrids' were larger still. In GaN about 0.07 eV of that comes from how the measured ones are defined. Changes within a host were good to 28%, and those over 0.1 eV had the right sign in 96% of pairs. Ten phonon energies were 37% too low, largely as they leave out the ions beyond the cell.", "light": "Missed. All 16 energies were too low, by 0.45 eV on average (17%; DD-r²SCAN's missed by 12% and HISS's by 11%) and by up to 1.3 in ZnO, though changes over 0.2 eV within a host all had the right sign. Ten widths in GaN were within 11% on average, but their order was unreliable.", "cross_sections": "Missed badly. 30 of 44 got a value. The 16 that release under three times their relaxation energy were off by a median factor of 10, and by up to 10⁵. The other 14 were off by a median factor of about 6,000, and by up to 10¹⁰ or more, nearly all too low, as were all 7 at attractive centres.", "barriers": "Missed. The cross-sections' own had a value for only 11, which missed by 0.02 eV on average, or as much as their size. Of the 16 classical barriers on the curves, 8 were under 0.1 eV, and the rest were 0.12 to 2.3 eV. So a high barrier or a small cross-section here doesn't show that the real capture is slow."}, "known_error": "A random sample, of 69 levels of 25 defects, was repeated in HSE06 in a cell about twice as large, at one k-point. In gaps over 2 eV the levels moved by 0.3% of the gap on average, the relaxation energies by 1.5% of their mean and the barriers by 5% of theirs. In narrower gaps those were 1.3%, 7% and 27%, the last mostly in a few cases. Cross-sections typically moved under twofold, but at worst by over 10⁵ (in Ge). By the later, fuller set of those repeats, about one in nine distances between the minima, and one in seven Huang–Rhys factors, moved by 10% or more. Searching 26 crossings in all coordinates changed their barriers by about 20% of their mean, and lowered 5 by over 0.1 eV. In a small cell, VASP's HSE06 repeated 172 sums of the two relaxation energies to 0.3% of their mean in the wider gaps, and to 0.5% in the narrower. In one more it ended in another electronic state, and was 55% higher. A barrier that rests on an extended curve is rough. Searching 61 defects again, with three times the random moves, found a lower state at 7 of their 183 stable charges (4%).", "definitions": "Q is the mass-weighted distance along the straight line from the higher charge's minimum (x = 0) to the lower's (x = 1). A charge's relaxation energy is its energy at the other's structure above its own minimum. Its phonon energy is from the cell's curvature along Q about that minimum, and its Huang–Rhys factor counts the phonons in its relaxation. A barrier on the curves is the least classical energy at which the two states meet, with the carrier at its band's edge. Tunnelling or a crossing off the line can make a real activation energy far lower, and a repulsive centre's field adds to it. Marcus's is (released − λ)²/4λ, for the mean relaxation energy λ, where the two are within twofold. A capture is inverted if it releases more than the final charge's relaxation energy. Light's energies are vertical ones, between the level and that band's edge. They're given where they lie in the gap and both charges keep the carrier on the defect, and don't show that it glows. A width is at half height, for a Gaussian. It takes one vibration along the line for all those in the cell, and so is narrower than they would give wherever soft and stiff ones both take part. A cross-section is for direct capture by many phonons alone, into one final structure, and is the coefficient over √(3kT/m), with the density-of-states mass. It leaves out capture through excited or hydrogen-like states, other vibrations, Auger capture and light, so a real one can be far larger. The carrier is taken to be in its band, though many oxides trap holes by themselves. A host's atom between the sites, with an empty site beside it, has sometimes just swung aside by about 1 Å, with its bonds whole. A small v is a vacancy.", "notes_with_values_in_HSE06_unless_they_name_another_method": ["Some of these results are doubtful; see the notes after them."], "band_gap_eV": {"HSE06": 7.82, "DD-r²SCAN": 10.58, "HISS": 8.97, "r²SCAN": 6.61}, "level_above_valence_band_eV": {"HSE06": 0.12, "DD-r²SCAN": 1.72, "HISS": 0.6, "r²SCAN": -0.18}, "distance_between_the_minima_u½Å": {"HSE06": 2.44, "DD-r²SCAN": 2.2, "HISS": 2.22, "r²SCAN": 1.08}, "longest_move_of_an_atom_Å": {"HSE06": 0.25, "DD-r²SCAN": 0.17, "HISS": 0.17, "r²SCAN": 0.09}, "part_of_each_relaxation_energy_from_ions_beyond_the_cell_eV": 0.33, "states": [{"charge": 1, "net_spin_μB": 1, "structure_in_HSE06": "One Al lies on a 4-fold site of Si, with 4 O at 1.66 to 1.86 Å. One F lies between the sites, with 1 O at 1.40 Å. Those two atoms are 2.59 Å apart.", "relaxation_is_a_rough_one_from_an_extended_curve_in": "HSE06, HISS and r²SCAN", "relaxation_energy_eV": {"HSE06": 0.84, "DD-r²SCAN": 1.45, "HISS": 1.26, "r²SCAN": 0.4}, "phonon_energy_meV": {"HSE06": 27, "DD-r²SCAN": 44, "HISS": 41, "r²SCAN": 23}, "Huang_Rhys_factor": {"HSE06": 21.0, "DD-r²SCAN": 28.0, "HISS": 25.0, "r²SCAN": 5.7}}, {"charge": 0, "net_spin_μB": 0, "structure_in_HSE06": "One Al lies 0.32 Å from a 4-fold site of Si, with 4 O at 1.68 to 1.93 Å. One F lies between the sites, with 1 O at 1.40 Å. Those two atoms are 2.63 Å apart.", "relaxation_energy_eV": {"HSE06": 1.19, "DD-r²SCAN": 1.8, "HISS": 1.73, "r²SCAN": 0.47}, "phonon_energy_meV": {"HSE06": 35, "DD-r²SCAN": 55, "HISS": 53, "r²SCAN": 32}, "Huang_Rhys_factor": {"HSE06": 27.0, "DD-r²SCAN": 29.0, "HISS": 29.0, "r²SCAN": 7.1}}], "electron_capture": {"reaction": "Al_Si–F_i(+1) + e⁻ → Al_Si–F_i(0)", "centre": "attractive", "energy_released_eV": {"HSE06": 7.7, "DD-r²SCAN": 8.86, "HISS": 8.37, "r²SCAN": 6.79}, "barrier_rests_on_an_extended_curve_in": "r²SCAN", "barrier_on_the_curves_eV": {"HSE06": "over 2.5", "DD-r²SCAN": "over 2.5", "HISS": "over 2.5", "r²SCAN": "over 2.5"}, "Marcus's_barrier_eV": {"HSE06": "over 2.5", "DD-r²SCAN": "over 2.5", "HISS": "over 2.5", "r²SCAN": "over 2.5"}, "emitted_light_eV": {"HSE06": 6.51, "DD-r²SCAN": 7.06, "HISS": 6.64, "r²SCAN": 6.32}, "its_width_at_0_K_eV": {"HSE06": 0.66, "DD-r²SCAN": 0.79, "HISS": 0.78, "r²SCAN": 0.51}, "absorbed_light_that_frees_the_carrier_eV": {"DD-r²SCAN": 10.31}, "doubts_on_the_cross_section": "In HSE06 the capture releases over three times its relaxation energy, where one vibration gives far too little, and other routes usually take over. An attractive centre often captures much faster through its hydrogen-like states.", "direct_multiphonon_cross_section_at_300_K_cm²": {"HSE06": "under 1e-24", "DD-r²SCAN": "under 1e-24", "HISS": "under 1e-24", "r²SCAN": "under 1e-24"}, "in_HSE06": {"coupling_eV_per_u½Å": 0.016, "coupling_taken_at": "Al_Si–F_i(+1)", "Sommerfeld_factor_at_300_K": 25.0}}, "hole_capture": {"reaction": "Al_Si–F_i(0) + h⁺ → Al_Si–F_i(+1)", "centre": "neutral", "energy_released_eV": {"HSE06": 0.12, "DD-r²SCAN": 1.72, "HISS": 0.6, "r²SCAN": -0.18}, "barrier_rests_on_an_extended_curve_in": "HSE06, DD-r²SCAN and HISS", "barrier_on_the_curves_eV": {"DD-r²SCAN": 0.01}, "Marcus's_barrier_eV": {"HSE06": 0.2, "DD-r²SCAN": 0.0, "HISS": 0.13, "r²SCAN": 0.22}, "emitted_light_eV": {"DD-r²SCAN": 0.27}, "absorbed_light_that_frees_the_carrier_eV": {"HSE06": 1.31, "DD-r²SCAN": 3.52, "HISS": 2.33, "r²SCAN": 0.29}, "doubts_on_the_cross_section": "A value over 1.0e-14 cm² passes what s-wave scattering allows at 300 K, so it only shows that the capture is very fast.", "direct_multiphonon_cross_section_at_300_K_cm²": {"HSE06": 6.4e-17, "DD-r²SCAN": 1.1e-14, "HISS": 4.9e-16, "r²SCAN": 4.9e-19}, "its_range_among_the_hybrids_in_decades": 2.2, "in_HSE06": {"coupling_eV_per_u½Å": 0.027, "coupling_taken_at": "Al_Si–F_i(+1)", "Sommerfeld_factor_at_300_K": 1.0, "coefficient_at_300_K_cm³_per_s": 3.7e-10, "cross_section_cm²": {"150 K": 9.8e-18, "450 K": 1.7e-16}, "its_activation_energy_near_300_K_eV": 0.07}}, "agreement_between_methods": {"the_level_lies": {"in the gap's lower half": "HSE06, DD-r²SCAN and HISS", "outside the gap": "r²SCAN"}, "the_lower_barrier_on_the_curves_is": {"the hole's": "HSE06, DD-r²SCAN, HISS and r²SCAN"}, "the_electron's_capture_is": {"inverted": "HSE06, DD-r²SCAN, HISS and r²SCAN"}, "the_hole's_capture_is": {"not inverted": "HSE06, HISS and r²SCAN", "inverted": "DD-r²SCAN"}, "range_of_λ_among_the_hybrids_as_percent_of_its_mean": 44}, "atoms_in_HSE06": {"orbital_that_takes_the_carrier": "By Löwdin's projections at x = 0.5 and one k-point, which can make like atoms differ, it has 36% on O4 (mostly p), 20% on O3 (mostly p) and 11% on O5 (mostly p), and 10% on the half of the atoms that is furthest from the defect.", "bonds_and_near_distances_that_change_most_Å_from_+1_to_0": ["O3–O4 2.65 → 2.88", "O4–Si2 1.661 → 1.583", "O1–Al1 1.863 → 1.930", "O4–Al1 1.746 → 1.683", "Si3–O5 1.634 → 1.600", "Si1–O3 1.617 → 1.583", "O2–Al1 1.658 → 1.689"], "columns": "atom | place at x = 0, in Å from the defect's middle | move to x = 1, in Å | moments at x = 0 and 1, in μB | Bader charges likewise", "nearest_atoms": ["Al1 | -0.98 -0.16 -0.83 | -0.01 0.14 -0.06 | 0.01 0.00 | 2.59 2.59", "F1 | 0.98 0.16 0.83 | -0.01 0.03 0.00 | 0.00 0.00 | -0.14 -0.16", "O1 | 0.21 -0.91 0.39 | 0.02 0.03 -0.06 | 0.00 0.00 | -0.77 -0.76", "O2 | -1.86 -1.47 -1.35 | 0.01 0.06 0.02 | 0.01 0.00 | -1.66 -1.67", "O3 | 0.05 0.71 -1.84 | 0.07 -0.15 -0.18 | 0.25 0.00 | -1.47 -1.67", "O4 | -1.73 1.14 0.07 | -0.04 -0.01 0.00 | 0.52 0.00 | -1.23 -1.68", "Si1 | 0.67 2.05 -2.51 | 0.02 -0.11 -0.03 | 0.01 0.00 | 3.35 3.34", "Si2 | -1.73 2.36 1.20 | -0.04 -0.09 -0.03 | 0.01 0.00 | 3.34 3.35", "O5 | -2.74 1.77 2.29 | 0.01 0.06 0.11 | 0.10 0.00 | -1.60 -1.68", "Si3 | -4.23 1.96 2.93 | 0.01 0.04 0.02 | 0.00 0.00 | 3.35 3.35"]}, "curves_in_HSE06": {"columns": "x | Q in u½Å | the cell's energy in eV above its own minimum, of Al_Si–F_i(+1) | of Al_Si–F_i(0). Brackets mark a point that the curve leaves out, as one charge's electrons are changing their state there or before it, and a dash one that wasn't obtained.", "points": ["-1.91 | -4.68 | 2.604 | 7.270", "-1.43 | -3.50 | 1.410 | 5.072", "-0.97 | -2.38 | 0.619 | 3.332", "-0.55 | -1.34 | 0.184 | 2.051", "0.00 | 0.00 | 0.000 | 0.860", "0.25 | 0.61 | 0.031 | 0.486", "0.50 | 1.22 | 0.108 | 0.217", "0.75 | 1.83 | (0.207) | 0.055", "1.00 | 2.44 | (0.313) | 0.000", "1.40 | 3.42 | (0.532) | 0.144", "1.82 | 4.44 | – | 0.606", "2.23 | 5.46 | – | 1.406", "2.67 | 6.52 | – | 2.603"]}, "host_crystal": {"primitive_cell_Å": ["4.9192 0.0000 0.0000", "-2.4596 4.2602 0.0000", "0.0000 0.0000 5.4160"], "supercell_matrix": [[-2, 1, 0], [-2, -3, 0], [2, 1, 2]], "nearest_image_Å": 13, "means_over_directions_in_r²SCAN": {"optical_permittivity": 2.4, "static_permittivity": 4.5, "mean_longitudinal_optical_phonon_meV": 124}, "masses_of_one_band_and_valley_in_HSE06": {"electron": {"density_of_states": 0.49, "harmonic_mean": 0.49}, "hole": {"density_of_states": 4.2, "harmonic_mean": 3.0}}}, "notes_on_the_results": {"notes_with_values_in_HSE06_unless_they_name_another_method": ["The search for starts, in HSE06 or r²SCAN, met a state well under its own lowest Al_Si–F_i(+1), at this charge or another, in which the host had rearranged further or another defect had formed. That state wasn't taken as a start.", "The search for starts, in HSE06 or r²SCAN, met a state well under its own lowest Al_Si–F_i(0), at this charge or another, in which the host had rearranged further or another defect had formed. That state wasn't taken as a start.", "In DD-r²SCAN the carrier changes its orbital on the defect between the minima. The curves keep to one orbital, so barriers beyond that change are less sure.", "In r²SCAN the level lies outside the gap, so one of the two charges would give up its carrier to a band.", "In r²SCAN part of the carrier's orbital lies far from the defect's middle, so its values may depend on the cell's size.", "A level that involves a strongly relaxed state can depend on the cell. "]}, "run_times": ["HSE06 relaxation and search for lower electronic states in our DFT code, 3 runs (145 atoms): 17 to 28 s each on one H100.", "HSE06 in our DFT code: both charges' relaxations, the points of both curves, and the searches for lower electronic states (145 atoms): 124 s on one H100.", "HSE06 relaxation of the perfect supercell, and band edges in the primitive cell, in our DFT code (144 atoms): 15 s on one H200.", "HSE06 electron–phonon couplings with the band edges in our DFT code (145 atoms): 117 s on one H100.", "DD-r²SCAN in our DFT code: both charges' relaxations, the points of both curves, and the searches for lower electronic states (145 atoms): 314 s on one H100.", "DD-r²SCAN relaxation of the perfect supercell, and band edges in the primitive cell, in our DFT code (144 atoms): 16 s on one H200.", "HISS in our DFT code: both charges' relaxations, the points of both curves, and the searches for lower electronic states (145 atoms): 200 s on one H100.", "HISS relaxation of the perfect supercell, and band edges in the primitive cell, in our DFT code (144 atoms): 24 s on one H200.", "r²SCAN in our DFT code: both charges' relaxations, the points of both curves, and the searches for lower electronic states (145 atoms): 620 s on 32 vCPUs (AMD EPYC 9755).", "r²SCAN relaxation of the perfect supercell, and band edges in the primitive cell, in our DFT code (144 atoms): 10 s on 32 vCPUs (AMD EPYC)."]}